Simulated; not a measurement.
{"material": "monolayer BiOBr on IrO₂(110)", "family": "contacts to monolayer semiconductors", "design": {"channel": "BiOBr", "contact": "IrO2", "face": null}, "system": "monolayer BiOBr on IrO₂(110)", "channel": "BiOBr", "contact": "IrO₂", "contact_structure": "rutile", "contact_face": "(110)", "method": "One unstrained sheet on a slab of the contact, relaxed in r²SCAN+rVV10 by our DFT code, with 0.1 eV of Gaussian smearing, from a structure that the learned potential PET-MAD had chosen and relaxed. The Fermi level and the electrostatic potential are from r²SCAN+rVV10 single points in our DFT code. The work of separation is from r²SCAN+rVV10 single points on the whole and its two parts, in our DFT code. The free sheet's HSE06 band edges, from our DFT code, with spin–orbit shifts from HSE06 runs with and without the coupling in our DFT code, are placed by the electrostatic potential at the sheet's innermost atoms. The values are the cells' weighted mean. The check against measurements used spin–orbit shifts from r²SCAN+rVV10 in VASP, and wasn't repeated with the shifts that are used here.", "check_against_measurements": {"summary": "Against published spectra of 18 monolayers on clean conductors (such as those of Bruix et al.), hole barriers were 0.20 eV off (root mean square, and 0.64 at worst), and the change from one channel to another 0.13 eV off, while three monolayer transistors' electron barriers (Xing et al. and Liu et al.) were 0.16 to 0.63 eV under the calculated ones. The change from one contact to another is much less sure: in those spectra it was 0.23 eV off, no better than predicting no change (0.20), and in devices, mostly of thicker flakes that were calculated as one sheet, it was 0.34 eV off against 0.42, a gain that rests on one laboratory's series, with only 5 of 14 large calculated changes measured at half their size or more. One more measured contact gave no result, as its relaxation didn't settle. A later comparison, with one spectrum each of MoSSe, WSSe, PtTe₂, phosphorene, arsenene and PbI₂ (such as that of Sakano et al.), was worse: their hole barriers were 0.38 eV off (0.73 for phosphorene), and a change of channel 0.41 eV, against 0.73 for predicting none. Beyond those, only the dichalcogenides of Mo and W, PtSe₂, InSe and GaSe were compared. The other properties, the metallic compounds and most of the other contacts weren't.", "properties": {"electron barrier": {"bar": "missed, with an error of 0.23 eV in a change of contact in spectra, against 0.20 for predicting no change, though it met the bar in devices and, over all the spectra, for a change of channel", "least_change_taken_as_resolved": "0.45 eV"}, "hole barrier": {"bar": "missed, with an error of 0.23 eV in a change of contact in spectra, against 0.20 for predicting no change, though it met the bar in devices and, over all the spectra, for a change of channel", "least_change_taken_as_resolved": "0.45 eV"}}, "failed": {"a barrier's change between two contacts, against spectra": "an error in a change of 0.23 eV, against a bar of 0.40 and 0.20 for predicting no change, though it beat that against devices"}}, "limits": "This is an ideal, clean and static contact to an undoped sheet, unlike a metal that is evaporated straight onto one. The free sheet's edges are moved rigidly, which leaves out the contact's screening of the gap and the mixing of their states. Barriers read from transistors can be far lower. Only pure Fe, Co and Ni have spin, and no charge density wave is looked for, though a contact's free top layer can relax into one. The sheet can shift one thin slab's work function by up to about 0.3 eV.", "caution": "Some of these results are doubtful; see the notes after them.", "definitions": "The electron barrier is the sheet's conduction edge less the Fermi level, and the hole barrier the Fermi level less its valence edge. The spacing is between the two facing planes of atoms. The work of separation parts the two without letting either relax.", "free_sheet": {"structure": "matlockite type", "lattice_A": [3.898, 3.898], "ionisation_energy_eV": 7.879, "electron_affinity_eV": 4.886}, "values": {"electron_barrier_eV": -0.104, "hole_barrier_eV": 3.098, "work_function_of_slab_underside_eV": 5.978, "vacuum_level_change_on_adding_sheet_eV": -1.168, "rigid_work_of_separation_J_per_m2": 0.707, "spacing_between_outer_planes_A": 1.888}, "cells": [{"contact_thickness": "9 planes", "contact_strains": [-0.0246, -0.0254], "area_A2": 75.99, "weight": 0.5, "values": {"electron_barrier_eV": -0.086, "hole_barrier_eV": 3.079, "work_function_of_slab_underside_eV": 5.99, "vacuum_level_change_on_adding_sheet_eV": -1.162, "rigid_work_of_separation_J_per_m2": 0.702, "spacing_between_outer_planes_A": 1.889}, "largest_force_eV_per_A": 0.009, "structure_from_learned_potential": {"cell_A": [[3.898, 7.797, 0.0], [-7.797, 3.898, 0.0], [0.0, 0.0, 30.592]], "symbols": ["Bi", "Br", "Bi", "O", "O", "Br", "Bi", "Br", "Bi", "O", "O", "Br", "Bi", "Br", "Bi", "O", "O", "Br", "Bi", "Br", "Bi", "O", "O", "Br", "Bi", "Br", "Bi", "O", "O", "Br", "O", "O", "O", "O", "O", "O", "O", "O", "O", "O", "O", "O", "Ir", "Ir", "Ir", "Ir", "Ir", "Ir", "Ir", "Ir", "O", "O", "O", "O", "O", "O", "O", "O", "O", "O", "O", "O", "O", "O", "O", "O", "Ir", "Ir", "Ir", "Ir", "Ir", "Ir", "Ir", "Ir", "O", "O", "O", "O", "O", "O", "O", "O", "O", "O", "O", "O", "O", "O", "O", "O", "Ir", "Ir", "Ir", "Ir", "Ir", "Ir", "Ir", "Ir", "O", "O", "O", "O"], "positions_A": [[-1.438, 11.227, 22.0], [0.495, 13.153, 23.592], [0.492, 13.154, 19.489], [-1.436, 13.165, 20.673], [0.522, 11.242, 20.701], [-1.469, 11.056, 17.996], [-1.474, 15.1, 21.952], [0.488, 17.054, 23.569], [0.531, 17.088, 19.495], [-1.486, 17.033, 20.728], [0.467, 15.067, 20.701], [-1.626, 15.447, 17.242], [2.444, 7.308, 21.999], [4.4, 9.247, 23.582], [4.359, 9.207, 19.449], [2.476, 9.276, 20.726], [4.414, 7.319, 20.757], [2.444, 7.306, 18.172], [2.464, 11.208, 21.95], [4.387, 13.163, 23.582], [4.423, 13.203, 19.452], [2.426, 13.144, 20.672], [4.394, 11.206, 20.642], [2.609, 10.858, 17.246], [2.427, 15.082, 22.001], [4.4, 17.051, 23.568], [4.349, 17.016, 19.493], [2.443, 17.052, 20.781], [4.372, 15.09, 20.758], [2.461, 15.25, 17.995], [0.961, 6.82, 15.786], [-1.953, 5.811, 15.765], [0.025, -0.025, 15.787], [-4.859, 4.889, 15.766], [-4.754, 9.403, 14.63], [0.123, 4.527, 14.638], [-1.834, 10.378, 14.654], [-2.826, 3.555, 14.593], [-2.067, 1.306, 14.645], [-1.088, 8.129, 14.664], [0.854, 2.283, 14.651], [-3.995, 7.155, 14.599], [1.964, 3.884, 14.646], [-0.986, 2.928, 14.647], [-2.922, 8.769, 14.556], [-3.897, 1.941, 14.557], [2.439, 7.305, 14.603], [-0.483, 6.321, 14.596], [-6.335, 4.392, 14.596], [-3.409, 5.356, 14.576], [0.975, 6.822, 13.326], [-1.949, 5.848, 13.326], [0.0, 0.0, 13.326], [-4.873, 4.873, 13.326], [-3.898, 1.949, 12.645], [-2.924, 8.772, 12.645], [-0.975, 2.924, 12.645], [1.949, 3.898, 12.645], [2.064, 8.428, 11.382], [-0.86, 7.453, 11.382], [-6.708, 5.504, 11.382], [-3.784, 6.479, 11.382], [-3.038, 4.242, 11.382], [-5.962, 3.268, 11.382], [-0.115, 5.217, 11.382], [2.809, 6.191, 11.382], [0.975, 6.822, 11.385], [-1.949, 5.848, 11.385], [0.0, 0.0, 11.385], [-4.873, 4.873, 11.385], [-2.436, 2.436, 11.385], [-1.462, 9.259, 11.385], [0.487, 3.411, 11.385], [-4.386, 8.284, 11.385], [-3.898, 1.949, 10.137], [-2.924, 8.772, 10.137], [-0.975, 2.924, 10.137], [1.949, 3.898, 10.137], [-4.873, 4.873, 9.446], [0.0, 0.0, 9.446], [-1.949, 5.848, 9.446], [0.975, 6.822, 9.446], [-2.809, 3.555, 8.095], [-1.835, 10.377, 8.095], [0.115, 4.529, 8.095], [-4.758, 9.402, 8.095], [-4.013, 7.166, 8.095], [0.86, 2.293, 8.095], [-1.089, 8.141, 8.095], [-2.064, 1.318, 8.095], [-3.898, 1.949, 8.182], [-2.924, 8.772, 8.182], [-0.975, 2.924, 8.182], [1.949, 3.898, 8.182], [-3.411, 5.36, 8.182], [-6.335, 4.386, 8.182], [-0.487, 6.335, 8.182], [2.436, 7.31, 8.182], [-4.873, 4.873, 7.0], [0.0, 0.0, 7.0], [-1.949, 5.848, 7.0], [0.975, 6.822, 7.0]]}, "structure_after_dft": {"cell_A": [[3.898, 7.797, 0.0], [-7.797, 3.898, 0.0], [0.0, 0.0, 30.592]], "symbols": ["Bi", "Br", "Bi", "O", "O", "Br", "Bi", "Br", "Bi", "O", "O", "Br", "Bi", "Br", "Bi", "O", "O", "Br", "Bi", "Br", "Bi", "O", "O", "Br", "Bi", "Br", "Bi", "O", "O", "Br", "O", "O", "O", "O", "O", "O", "O", "O", "O", "O", "O", "O", "Ir", "Ir", "Ir", "Ir", "Ir", "Ir", "Ir", "Ir", "O", "O", "O", "O", "O", "O", "O", "O", "O", "O", "O", "O", "O", "O", "O", "O", "Ir", "Ir", "Ir", "Ir", "Ir", "Ir", "Ir", "Ir", "O", "O", "O", "O", "O", "O", "O", "O", "O", "O", "O", "O", "O", "O", "O", "O", "Ir", "Ir", "Ir", "Ir", "Ir", "Ir", "Ir", "Ir", "O", "O", "O", "O"], "positions_A": [[-1.445, 11.232, 21.891], [0.492, 13.155, 23.483], [0.493, 13.154, 19.376], [-1.432, 13.169, 20.572], [0.519, 11.246, 20.604], [-1.48, 11.035, 17.93], [-1.476, 15.099, 21.847], [0.484, 17.054, 23.447], [0.541, 17.088, 19.388], [-1.498, 17.029, 20.631], [0.465, 15.063, 20.604], [-1.602, 15.384, 17.335], [2.442, 7.307, 21.878], [4.401, 9.246, 23.469], [4.351, 9.219, 19.329], [2.483, 9.28, 20.63], [4.416, 7.318, 20.662], [2.441, 7.306, 18.119], [2.461, 11.21, 21.847], [4.381, 13.165, 23.469], [4.431, 13.192, 19.329], [2.416, 13.14, 20.572], [4.391, 11.205, 20.549], [2.582, 10.927, 17.335], [2.43, 15.077, 21.892], [4.4, 17.052, 23.447], [4.342, 17.018, 19.388], [2.441, 17.053, 20.693], [4.366, 15.093, 20.662], [2.465, 15.272, 17.932], [0.952, 6.805, 15.851], [-1.955, 5.791, 15.831], [0.023, 0.017, 15.851], [-4.868, 4.93, 15.831], [-4.748, 9.412, 14.692], [0.119, 4.536, 14.664], [-1.836, 10.389, 14.689], [-2.833, 3.56, 14.644], [-2.074, 1.308, 14.692], [-1.088, 8.128, 14.69], [0.856, 2.286, 14.664], [-3.989, 7.16, 14.644], [1.962, 3.891, 14.668], [-0.987, 2.931, 14.668], [-2.92, 8.775, 14.614], [-3.902, 1.946, 14.614], [2.437, 7.31, 14.656], [-0.489, 6.327, 14.641], [-6.333, 4.394, 14.641], [-3.411, 5.36, 14.626], [0.975, 6.822, 13.386], [-1.949, 5.848, 13.386], [0.0, 0.0, 13.386], [-4.873, 4.873, 13.386], [-3.898, 1.949, 12.693], [-2.924, 8.772, 12.693], [-0.975, 2.924, 12.693], [1.949, 3.898, 12.693], [2.064, 8.428, 11.425], [-0.86, 7.453, 11.425], [-6.708, 5.504, 11.425], [-3.784, 6.479, 11.425], [-3.038, 4.242, 11.425], [-5.962, 3.268, 11.425], [-0.115, 5.217, 11.425], [2.809, 6.191, 11.425], [0.975, 6.822, 11.427], [-1.949, 5.848, 11.427], [0.0, 0.0, 11.427], [-4.873, 4.873, 11.427], [-2.436, 2.436, 11.427], [-1.462, 9.259, 11.427], [0.487, 3.411, 11.427], [-4.386, 8.284, 11.427], [-3.898, 1.949, 10.16], [-2.924, 8.772, 10.16], [-0.975, 2.924, 10.16], [1.949, 3.898, 10.16], [-4.873, 4.873, 9.474], [0.0, 0.0, 9.474], [-1.949, 5.848, 9.474], [0.975, 6.822, 9.474], [-2.809, 3.555, 8.154], [-1.835, 10.377, 8.154], [0.115, 4.529, 8.154], [-4.758, 9.402, 8.154], [-4.013, 7.166, 8.154], [0.86, 2.293, 8.154], [-1.089, 8.141, 8.154], [-2.064, 1.318, 8.154], [-3.898, 1.949, 8.222], [-2.924, 8.772, 8.222], [-0.975, 2.924, 8.222], [1.949, 3.898, 8.222], [-3.411, 5.36, 8.222], [-6.335, 4.386, 8.222], [-0.487, 6.335, 8.222], [2.436, 7.31, 8.222], [-4.873, 4.873, 7.025], [0.0, 0.0, 7.025], [-1.949, 5.848, 7.025], [0.975, 6.822, 7.025]]}}, {"contact_thickness": "12 planes", "contact_strains": [-0.0246, -0.0254], "area_A2": 75.99, "weight": 0.5, "values": {"electron_barrier_eV": -0.122, "hole_barrier_eV": 3.116, "work_function_of_slab_underside_eV": 5.965, "vacuum_level_change_on_adding_sheet_eV": -1.175, "rigid_work_of_separation_J_per_m2": 0.712, "spacing_between_outer_planes_A": 1.887}, "largest_force_eV_per_A": 0.009, "structure_from_learned_potential": {"cell_A": [[3.898, 7.797, 0.0], [-7.797, 3.898, 0.0], [0.0, 0.0, 33.8]], "symbols": ["Bi", "Br", "Bi", "O", "O", "Br", "Bi", "Br", "Bi", "O", "O", "Br", "Bi", "Br", "Bi", "O", "O", "Br", "Bi", "Br", "Bi", "O", "O", "Br", "Bi", "Br", "Bi", "O", "O", "Br", "O", "O", "O", "O", "O", "O", "O", "O", "O", "O", "O", "O", "Ir", "Ir", "Ir", "Ir", "Ir", "Ir", "Ir", "Ir", "O", "O", "O", "O", "O", "O", "O", "O", "O", "O", "O", "O", "O", "O", "O", "O", "Ir", "Ir", "Ir", "Ir", "Ir", "Ir", "Ir", "Ir", "O", "O", "O", "O", "O", "O", "O", "O", "O", "O", "O", "O", "O", "O", "O", "O", "Ir", "Ir", "Ir", "Ir", "Ir", "Ir", "Ir", "Ir", "O", "O", "O", "O", "O", "O", "O", "O", "Ir", "Ir", "Ir", "Ir", "Ir", "Ir", "Ir", "Ir", "O", "O", "O", "O", "O", "O", "O", "O", "O", "O", "O", "O"], "positions_A": [[-6.344, 12.163, 25.208], [-4.372, 14.13, 26.775], [-4.423, 14.096, 22.7], [-6.328, 14.132, 23.988], [-4.4, 12.17, 23.964], [-6.311, 12.332, 21.201], [-6.311, 16.104, 25.208], [-4.379, 18.03, 26.8], [-4.381, 18.032, 22.696], [-6.31, 18.042, 23.88], [-4.351, 16.12, 23.908], [-6.344, 15.934, 21.206], [-2.45, 8.282, 25.159], [-0.487, 10.235, 26.775], [-0.443, 10.27, 22.702], [-2.462, 10.214, 23.934], [-0.508, 8.248, 23.909], [-2.602, 8.628, 20.443], [-2.43, 12.184, 25.206], [-0.474, 14.123, 26.789], [-0.516, 14.084, 22.657], [-2.398, 14.153, 23.934], [-0.46, 12.195, 23.965], [-2.43, 12.182, 21.381], [-2.41, 16.085, 25.158], [-0.487, 18.039, 26.79], [-0.451, 18.079, 22.659], [-2.448, 18.021, 23.879], [-0.48, 16.083, 23.85], [-2.264, 15.73, 20.448], [0.971, 6.786, 18.975], [-1.936, 5.865, 18.976], [-0.014, -0.0, 18.996], [-4.848, 4.85, 18.996], [-4.75, 9.401, 17.842], [0.098, 4.53, 17.798], [-1.83, 10.378, 17.833], [-2.809, 3.556, 17.859], [-2.063, 1.307, 17.867], [-1.07, 8.13, 17.802], [0.857, 2.282, 17.848], [-4.019, 7.157, 17.853], [1.938, 3.903, 17.848], [-0.974, 2.916, 17.758], [-2.909, 8.758, 17.847], [-3.896, 1.948, 17.756], [2.441, 7.296, 17.805], [-0.485, 6.332, 17.785], [-6.333, 4.382, 17.811], [-3.411, 5.367, 17.805], [0.975, 6.822, 16.539], [-1.949, 5.848, 16.539], [0.0, 0.0, 16.539], [-4.873, 4.873, 16.539], [-3.898, 1.949, 15.841], [-2.924, 8.772, 15.841], [-0.975, 2.924, 15.841], [1.949, 3.898, 15.841], [2.064, 8.428, 14.596], [-0.86, 7.453, 14.596], [-6.708, 5.504, 14.596], [-3.784, 6.479, 14.596], [-3.038, 4.242, 14.596], [-5.962, 3.268, 14.596], [-0.115, 5.217, 14.596], [2.809, 6.191, 14.596], [0.975, 6.822, 14.598], [-1.949, 5.848, 14.598], [0.0, 0.0, 14.598], [-4.873, 4.873, 14.598], [-2.436, 2.436, 14.598], [-1.462, 9.259, 14.598], [0.487, 3.411, 14.598], [-4.386, 8.284, 14.598], [-3.898, 1.949, 13.341], [-2.924, 8.772, 13.341], [-0.975, 2.924, 13.341], [1.949, 3.898, 13.341], [-4.873, 4.873, 12.642], [0.0, 0.0, 12.642], [-1.949, 5.848, 12.642], [0.975, 6.822, 12.642], [-2.809, 3.555, 11.378], [-1.835, 10.377, 11.378], [0.115, 4.529, 11.378], [-4.758, 9.402, 11.378], [-4.013, 7.166, 11.378], [0.86, 2.293, 11.378], [-1.089, 8.141, 11.378], [-2.064, 1.318, 11.378], [-3.898, 1.949, 11.381], [-2.924, 8.772, 11.381], [-0.975, 2.924, 11.381], [1.949, 3.898, 11.381], [-3.411, 5.36, 11.381], [-6.335, 4.386, 11.381], [-0.487, 6.335, 11.381], [2.436, 7.31, 11.381], [-4.873, 4.873, 10.142], [0.0, 0.0, 10.142], [-1.949, 5.848, 10.142], [0.975, 6.822, 10.142], [1.949, 3.898, 9.443], [-0.975, 2.924, 9.443], [-2.924, 8.772, 9.443], [-3.898, 1.949, 9.443], [-4.873, 4.873, 8.182], [0.0, 0.0, 8.182], [-1.949, 5.848, 8.182], [0.975, 6.822, 8.182], [-4.386, 8.284, 8.182], [0.487, 3.411, 8.182], [-1.462, 9.259, 8.182], [-2.436, 2.436, 8.182], [-3.784, 6.479, 8.095], [-6.708, 5.504, 8.095], [-0.86, 7.453, 8.095], [2.064, 8.428, 8.095], [2.809, 6.191, 8.095], [-0.115, 5.217, 8.095], [-5.962, 3.268, 8.095], [-3.038, 4.242, 8.095], [1.949, 3.898, 7.0], [-0.975, 2.924, 7.0], [-2.924, 8.772, 7.0], [-3.898, 1.949, 7.0]]}, "structure_after_dft": {"cell_A": [[3.898, 7.797, 0.0], [-7.797, 3.898, 0.0], [0.0, 0.0, 33.8]], "symbols": ["Bi", "Br", "Bi", "O", "O", "Br", "Bi", "Br", "Bi", "O", "O", "Br", "Bi", "Br", "Bi", "O", "O", "Br", "Bi", "Br", "Bi", "O", "O", "Br", "Bi", "Br", "Bi", "O", "O", "Br", "O", "O", "O", "O", "O", "O", "O", "O", "O", "O", "O", "O", "Ir", "Ir", "Ir", "Ir", "Ir", "Ir", "Ir", "Ir", "O", "O", "O", "O", "O", "O", "O", "O", "O", "O", "O", "O", "O", "O", "O", "O", "Ir", "Ir", "Ir", "Ir", "Ir", "Ir", "Ir", "Ir", "O", "O", "O", "O", "O", "O", "O", "O", "O", "O", "O", "O", "O", "O", "O", "O", "Ir", "Ir", "Ir", "Ir", "Ir", "Ir", "Ir", "Ir", "O", "O", "O", "O", "O", "O", "O", "O", "Ir", "Ir", "Ir", "Ir", "Ir", "Ir", "Ir", "Ir", "O", "O", "O", "O", "O", "O", "O", "O", "O", "O", "O", "O"], "positions_A": [[-6.343, 12.156, 25.087], [-4.373, 14.131, 26.642], [-4.431, 14.096, 22.583], [-6.331, 14.132, 23.889], [-4.407, 12.172, 23.857], [-6.308, 12.353, 21.125], [-6.319, 16.108, 25.086], [-4.382, 18.03, 26.678], [-4.381, 18.03, 22.571], [-6.306, 18.045, 23.766], [-4.355, 16.122, 23.799], [-6.354, 15.91, 21.124], [-2.452, 8.28, 25.042], [-0.492, 10.235, 26.642], [-0.434, 10.269, 22.583], [-2.474, 10.209, 23.826], [-0.51, 8.244, 23.799], [-2.578, 8.565, 20.526], [-2.432, 12.183, 25.073], [-0.473, 14.121, 26.664], [-0.523, 14.094, 22.524], [-2.391, 14.156, 23.825], [-0.458, 12.194, 23.857], [-2.433, 12.182, 21.314], [-2.413, 16.086, 25.042], [-0.493, 18.041, 26.664], [-0.443, 18.069, 22.524], [-2.458, 18.016, 23.766], [-0.483, 16.081, 23.743], [-2.291, 15.801, 20.526], [0.968, 6.768, 19.027], [-1.944, 5.903, 19.026], [-0.023, -0.015, 19.047], [-4.849, 4.888, 19.046], [-4.754, 9.41, 17.859], [0.091, 4.536, 17.835], [-1.825, 10.388, 17.885], [-2.81, 3.568, 17.874], [-2.063, 1.305, 17.874], [-1.066, 8.135, 17.835], [0.85, 2.283, 17.885], [-4.017, 7.159, 17.859], [1.937, 3.906, 17.864], [-0.978, 2.921, 17.802], [-2.911, 8.764, 17.864], [-3.895, 1.953, 17.802], [2.435, 7.301, 17.836], [-0.487, 6.335, 17.821], [-6.335, 4.386, 17.851], [-3.41, 5.37, 17.836], [0.975, 6.822, 16.585], [-1.949, 5.848, 16.585], [0.0, 0.0, 16.585], [-4.873, 4.873, 16.585], [-3.898, 1.949, 15.883], [-2.924, 8.772, 15.883], [-0.975, 2.924, 15.883], [1.949, 3.898, 15.883], [2.064, 8.428, 14.637], [-0.86, 7.453, 14.637], [-6.708, 5.504, 14.637], [-3.784, 6.479, 14.637], [-3.038, 4.242, 14.637], [-5.962, 3.268, 14.637], [-0.115, 5.217, 14.637], [2.809, 6.191, 14.637], [0.975, 6.822, 14.636], [-1.949, 5.848, 14.636], [0.0, 0.0, 14.636], [-4.873, 4.873, 14.636], [-2.436, 2.436, 14.636], [-1.462, 9.259, 14.636], [0.487, 3.411, 14.636], [-4.386, 8.284, 14.636], [-3.898, 1.949, 13.382], [-2.924, 8.772, 13.382], [-0.975, 2.924, 13.382], [1.949, 3.898, 13.382], [-4.873, 4.873, 12.668], [0.0, 0.0, 12.668], [-1.949, 5.848, 12.668], [0.975, 6.822, 12.668], [-2.809, 3.555, 11.409], [-1.835, 10.377, 11.409], [0.115, 4.529, 11.409], [-4.758, 9.402, 11.409], [-4.013, 7.166, 11.409], [0.86, 2.293, 11.409], [-1.089, 8.141, 11.409], [-2.064, 1.318, 11.409], [-3.898, 1.949, 11.411], [-2.924, 8.772, 11.411], [-0.975, 2.924, 11.411], [1.949, 3.898, 11.411], [-3.411, 5.36, 11.411], [-6.335, 4.386, 11.411], [-0.487, 6.335, 11.411], [2.436, 7.31, 11.411], [-4.873, 4.873, 10.158], [0.0, 0.0, 10.158], [-1.949, 5.848, 10.158], [0.975, 6.822, 10.158], [1.949, 3.898, 9.466], [-0.975, 2.924, 9.466], [-2.924, 8.772, 9.466], [-3.898, 1.949, 9.466], [-4.873, 4.873, 8.219], [0.0, 0.0, 8.219], [-1.949, 5.848, 8.219], [0.975, 6.822, 8.219], [-4.386, 8.284, 8.219], [0.487, 3.411, 8.219], [-1.462, 9.259, 8.219], [-2.436, 2.436, 8.219], [-3.784, 6.479, 8.153], [-6.708, 5.504, 8.153], [-0.86, 7.453, 8.153], [2.064, 8.428, 8.153], [2.809, 6.191, 8.153], [-0.115, 5.217, 8.153], [-5.962, 3.268, 8.153], [-3.038, 4.242, 8.153], [1.949, 3.898, 7.021], [-0.975, 2.924, 7.021], [-2.924, 8.772, 7.021], [-3.898, 1.949, 7.021]]}}], "notes_on_the_results": {"notes": ["in the first cell, the atoms of the sheet's lowest plane lie from 1.49 to 2.28 Å over the contact's top plane, and the barriers are means over places that differ by up to 0.07 eV", "in the second cell, the atoms of the sheet's lowest plane lie from 1.49 to 2.28 Å over the contact's top plane, and the barriers are means over places that differ by up to 0.07 eV", "in the slab's own method the sheet's conduction edge lies at +0.08 eV from the Fermi level, so with 0.1 eV of smearing electrons enter that band and hold the Fermi level there; the electron barrier uses HSE06's edge with its spin–orbit shift, which lies at −0.18 eV from that one", "a negative electron barrier means that there is none, and its size is overstated, by up to 0.18 eV, since in the slab's own method, which has no spin–orbit coupling, that band begins to fill so much later", "a bond in the sheet has changed by over 10%, so the barriers only say where the free sheet's edges would lie"]}, "run_times": ["starting structure from the learned potential PET-MAD, 2 runs (102 to 126 atoms): 131 to 142 s each on 16 vCPUs (AMD EPYC).", "r²SCAN+rVV10 relaxation in our DFT code, 2 runs (102 to 126 atoms): 260 to 1,143 s each on 60 vCPUs (AMD EPYC, Intel Xeon).", "r²SCAN+rVV10 single point in our DFT code, 2 runs (102 to 126 atoms): 156 to 162 s each on 60 vCPUs (AMD EPYC, Intel Xeon).", "r²SCAN+rVV10 single points on the whole and its two parts in our DFT code, 2 runs (102 to 126 atoms): 92 to 352 s each on 60 vCPUs (AMD EPYC, Intel Xeon).", "HSE06 run on the free sheet of BiOBr for its spin–orbit shifts, without the coupling, started from r²SCAN, in our DFT code (6 atoms): 557 s on 16 vCPUs (Intel Xeon).", "HSE06 run on the free sheet of BiOBr for its spin–orbit shifts, with the coupling, started from r²SCAN, in our DFT code (6 atoms): 3,389 s on 16 vCPUs (Intel Xeon)."]}